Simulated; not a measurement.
{"formula": "Ba(SH)2", "space_group": "P-3m1", "property": "lattice thermal conductivity", "of": {"temperature_K": 300}, "method": {"name": "harmonic phonons by finite displacements in r²SCAN+rVV10", "program": "Our DFT code for the forces and phonopy 4.13 for the interpolation, with our own scripts for the force constants and sums", "known_error": "In our tests of r²SCAN, 11 of 136 crystals with a measured structure had an imaginary mode, and in 7 crystals whose lowest mode was at 20i to 73i cm⁻¹, VASP's lay within 9 cm⁻¹ of it."}, "notes": ["The remaining notes are on the crystal's structure and ground state.", "The gap in r²SCAN+rVV10 is typically 20 to 30% too narrow, by our tests."], "caution": "Some of these results are doubtful; see the notes after them.", "structure": {"cell": {"a": 4.946, "c": 5.799}, "sites": [["Ba", "1a", 0, 0, 0], ["H", "2d", "1/3", "2/3", 0.4728], ["S", "2d", "1/3", "2/3", 0.2412]], "relaxed_in": "r²SCAN+rVV10", "starting_structure": "a calculated one, made by putting other elements into a structure from the Materials Project or the Crystallography Open Database and relaxing it with the learned potential PET-OMat"}, "values": {"conductivity_W_per_m_K": null}, "ground_state": {"method": "r²SCAN+rVV10", "program": "our DFT code", "energy_above_hull_meV_per_atom": 71, "magnetic_order": "none"}, "notes_on_the_results": {"notes": ["No conductivity was calculated, since the Boltzmann equation needs every phonon to be real.", "There are imaginary modes at 3 of the 14 wavevectors that were calculated. The lowest calculated mode is 27i cm⁻¹ at L. It has 64% of its kinetic energy on Ba and 36% on S, and moves the atoms mostly perpendicular to c. So the crystal would distort at 0 K, unless zero-point motion prevents it. Heat can make such a structure stable, which harmonic phonons can't show.", "The remaining notes are on the crystal's structure and ground state.", "The crystal lies 71 meV per atom above another structure of this formula, one from our own calculations in space group P2_1/c."]}, "run_times": {"this_property": ["Our DFT code, r²SCAN+rVV10 single point, 23 runs: from 5 s (5 atoms, 144 k-points) to 11 s (10 atoms, 72 k-points) on 4 vCPUs (AMD EPYC), summing to 3.6 min.", "Our DFT code, r²SCAN+rVV10 single point, 56 runs: from 5 s (15 atoms, 48 k-points) to 43 s (30 atoms, 24 k-points) on 16 vCPUs, summing to 12 min.", "Our DFT code, r²SCAN DFPT permittivity and Born charges with their ground state (5 atoms, 100 k-points, further k-points of its own for the field's response): 9 s on 4 vCPUs (AMD EPYC).", "phonopy, phonon spectrum and thermal properties from given force constants (5 atoms): 2 s on 4 vCPUs (AMD EPYC).", "phonopy, phonon density of states from given force constants (5 atoms): 2 s on 4 vCPUs (AMD EPYC).", "Together these used 3.4 vCPU-hours."]}}